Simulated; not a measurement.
{"formula": "C2H3ClCuN", "space_group": "Pnma", "property": "large polarons", "method": {"name": "r²SCAN+rVV10, by Fröhlich's model and Feynman's solution of it, from the band masses, the Born charges and the vibrations at Γ, with the response to a field in r²SCAN", "program": "dft", "known_error": "In our tests on six simple semiconductors and halides, the electrons' coupling lay within 20% of the value that follows from measurements in five (listed by Devreese, arXiv:cond-mat/0004497) and was half of it in CuCl (whose measured phonon we took from memory), and holes, edges of d or f bands and compounds of Pb, Bi or Po weren't tested."}, "notes": ["Masses are in electron masses, at the polar phonons' energy from each band edge, and α is the Fröhlich coupling. The model leaves out short-range forces, which can trap a carrier whatever its α.", "Here k is in the reciprocal vectors of the cell that is given.", "The remaining notes are on the crystal's structure and ground state.", "r²SCAN binds monovalent Cu in halides too weakly against divalent Cu and the metal, by 0.3 to 0.5 eV for each Cu atom in our tests against measurement. So it makes the real CuCl, CuBr and CuI unstable, and halides with less Cu too stable.", "r²SCAN+rVV10 puts Cu's and Ag's filled d levels too high, so such a compound's gap is typically 0.6 to 1.1 eV too narrow, and can close."], "caution": "Some of these results are doubtful; see the notes after them.", "structure": {"cell": {"a": 8.479, "b": 3.805, "c": 11.948}, "sites": [["Cu", "4c", 0.1189, 0.25, 0.0618], ["C", "4c", 0.1307, 0.25, 0.3564], ["C", "4c", 0.4653, 0.25, 0.1171], ["N", "4c", 0.3329, 0.25, 0.094], ["H", "4c", 0.2009, 0.25, 0.4331], ["H", "8d", 0.1606, 0.0195, 0.3067], ["Cl", "4c", 0.0231, 0.25, 0.874]], "relaxed_in": "r²SCAN+rVV10", "starting_structure": "a measured one from the Crystallography Open Database"}, "values": {"electron_frohlich_coupling": null, "electron_polaron_binding_meV": null, "electron_polaron_mass_m_e": null, "hole_frohlich_coupling": null, "hole_polaron_binding_meV": null, "hole_polaron_mass_m_e": null, "mean_longitudinal_polar_phonon_meV": null}, "ground_state": {"method": "r²SCAN+rVV10", "program": "dft", "energy_above_hull_meV_per_atom": 254, "magnetic_order": "none"}, "notes_on_the_results": {"notes": ["A vibration at Γ is imaginary, at 160i cm⁻¹, so the crystal would distort. That vibration's kinetic energy is 96% H.", "ε∞ is 3.17. What follows is for the undistorted crystal, and leaves out any vibration that stays imaginary with the long wave's own field. By the others, 1/ε∞ − 1/ε₀, as a mean over directions, is 0.112. The longitudinal polar modes that screen most lie between 17 and 27 meV. Of all this, only ε∞ counts as a value.", "Electrons, at the zone-boundary point k = (0, 0.5, 0.5): the conductivity mass is 1.2, and α uses ⟨√m⟩² = 1.6, over 2 bands. Summed over the polar modes, α is 3.72, and with a mean phonon of 23 meV the length √(ħ/2mω) is 10.3 Å. The polaron is bound by 88.9 meV, and its mass is 3.3. With the band's anisotropy, the coupling is taken to add to the polaron's mass as α = 4.16 would in a round band. The bands' mixing, which is left out, would make the polaron heavier. By direction and band, the masses run from about 0.69 to 10 or more, so one mass stands for them only roughly. None of these numbers for the electrons counts as a value, since the crystal would distort.", "Holes, at the zone-boundary point k = (0.5, 0, 0): the conductivity mass is 3.7, and α uses ⟨√m⟩² = 7.6, over 2 bands. Summed over the polar modes, α is 6.95, and with a mean phonon of 23 meV the length √(ħ/2mω) is 4.7 Å. The polaron is bound by 185 meV, and its mass is 1000. With the band's anisotropy, the coupling is taken to add to the polaron's mass as α = 12.01 would in a round band. The bands' mixing, which is left out, would make the polaron heavier. By direction and band, the masses run from about 1.5 to 350 or more, so one mass stands for them only roughly. The polaron's binding and mass are unsure, since so strongly coupled a carrier may well trap itself and hop, which a large polaron's model doesn't describe. None of these numbers for the holes counts as a value, since the crystal would distort.", "The remaining notes are on the crystal's structure and ground state.", "Its volume ends 8% smaller than in the measured structure from which it began. The calculation leaves out thermal and zero-point expansion."]}, "run_times": {"this_property": ["r²SCAN+rVV10 finite-difference Γ-point phonons with their ground state (32 atoms, 24 k-points): 3.2 min on 16 vCPUs (Intel Xeon).", "r²SCAN DFPT permittivity and Born charges with their ground state (32 atoms, 24 k-points, further k-points of its own for the field's response): 34 s on 16 vCPUs (Intel Xeon).", "r²SCAN+rVV10 single point with band energies, 2 runs (32 atoms, 24 k-points, bands at 56 k-points): 9 to 17 s each on 16 vCPUs.", "Together these used 67 vCPU-minutes."]}}